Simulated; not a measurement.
{"formula": "Y4IrSe2", "space_group": "Cmcm", "property": "magnetic ground state among collinear orders", "method": {"name": "r²SCAN+rVV10", "program": "dft", "known_error": "On metals with no moment on V to Ni or in an f shell in our tests, it told rightly whether a magnet has a net moment or is an antiferromagnet in 4 of 7, gave moments to 7 of 18 that have no magnetic order, and made weak magnets' moments several times too large. Its competing phases and elements may have used any of our builds. Put on one zero, their energies agreed within 0.13 meV per atom in nine of ten, but about one magnetic run in fifty ended in another state."}, "notes": ["The values with spin–orbit coupling rest on a further run, with no atom moved and the spins started along c. All the others leave it out.", "The polarisation is averaged over about 0.1 eV."], "caution": "Some of these results are doubtful; see the notes after them.", "values": {"magnetic_order": "ferromagnetic", "kind_of_order_is_decided_in_this_method": false, "net_moment_μB_per_formula_unit": 0.3, "magnetisation_T": 0.02, "spin_polarisation_at_fermi_level_percent": 19, "with_spin_orbit": {"net_spin_moment_μB_per_formula_unit": 0.33}, "without_it_on_the_same_k_points": {"net_spin_moment_μB_per_formula_unit": 0.32}, "list_of_orders": [{"order": "parallel spins", "energy_meV_per_magnetic_atom": 0}, {"order": "no moments", "energy_meV_per_magnetic_atom": 1.9}]}, "structure": {"cell": {"a": 3.843, "b": 13.14, "c": 13.985}, "sites": [["Y", "4a", 0, 0, 0], ["Y", "4c", 0, 0.4524, 0.25], ["Y", "8f", 0, 0.2929, 0.6308], ["Ir", "4c", 0, 0.1043, 0.25], ["Se", "8f", 0, 0.3587, 0.0639]], "relaxed_in": "r²SCAN+rVV10", "starting_structure": "a calculated one from the Alexandria database"}, "ground_state": {"method": "r²SCAN+rVV10", "program": "dft", "energy_above_hull_meV_per_atom": 68}, "notes_on_the_results": {"notes": ["By their coarse meshes of k-points, the list's energies can be several meV off.", "The magnetic order is undecided, since the lowest states are too close to rank with confidence. The values are for one of them. The pairs that Se bridges at over 140° are Y–Se–Y at 5.72 Å (172°). The moment lies between the atoms. DFT often gives a metal weak moments that the real one lacks, so this one's may not be real.", "No state is clearly lower than this one, of those found from eight collinear starts. The list's distances and energies, per magnetic atom, are from rougher runs with fewer k-points, on the structure relaxed from parallel spins. With the two compared states relaxed and with the full k-points, the best other state lies 1.5 meV per magnetic atom higher. Most of the moment lies outside the spheres of the atoms that count as magnetic, so these energies aren't couplings between those atoms' spins. One rougher run, whose opposed spins are slight within the atomic spheres, ended 0.2 meV per magnetic atom above parallel spins, and isn't counted among the other states. The atoms that count as magnetic here are 3/4 of the Y and all of the Ir."]}}